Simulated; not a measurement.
{"step": "NH* + O* → OH* + N*", "face": "HfN(100)", "about": "Part of a network of reactions for the thermal atomic layer deposition of HfN on itself. The slab was cut from the crystal at rev-vdW-DF2's lattice (a = 4.529 Å), and is 6.9 Å thick, with its lowest 50% of atoms held and Hf and N outermost. In rev-vdW-DF2 it had the lowest surface energy of 6 endings with the film's own formula, of 6 low-index faces that aren't polar, each in its smallest cell. In rev-vdW-DF2's tests of this slab with Cl, CO and an adatom, a finer k-mesh than the energies' moved an energy of adsorption by up to 0.02 eV (1.1%), a wider cell (where the site was the same) by 0.01 eV (0.6%), and more held layers by 0.07 eV (3.0%), where the percentages are of those energies' mean size. Its low work function can bring the program's warning of density in the vacuum, but 7.5 Å more vacuum moved the energies of NH₃, NH₂ and Br by at most 0.001 eV (0.1% of their binding). Vibrations are taken on a rigid slab, so by the reduced mass the stretch of a bond to one of its N, other than H's, can be a quarter or more too low.", "method": "Plane-wave PAW DFT in our DFT code. rev-vdW-DF2 made the structures and vibrations, from starts that learned potentials proposed, and r²SCAN+rVV10, optB88-vdW and RPBE are single points on those structures. optB88-vdW is close kin to rev-vdW-DF2, so their agreement shows little, and RPBE has no dispersion, so it binds large fragments too weakly. A star marks what is adsorbed. Each fragment is alone in its cell on a clean face, where a film that grows is crowded and rough. Energies are electronic, with no zero-point energy unless they say so. The slab is Hf40N40, with its lowest 40 atoms held, in a cell of 1.03 nm² by 22.5 Å, with a dipole correction. Its k-mesh is 2×2 shifted for structures and 3×3 for energies, which are extrapolated from a Gaussian smearing of 0.2 eV. Each energy had a search for lower electronic states. rev-vdW-DF2's also tested for a magnet, and the other methods have spin only where it found one. Wavenumbers are with the slab held still, so by the reduced mass the stretch of a bond to one of its atoms is too low, by up to about half where that atom is much the lighter. Reactants and products are each at their lowest found, and apart, from runs that aren't among those timed here. Atoms count as bonded within 1.22 times the sum of their covalent radii plus 0.1 Å, and hollows of different stacking aren't told apart.", "search": "The learned potential PET-MAD began 18 scans and 40 guesses with the bonds half made, and refined the lowest, which it also tried at 24 other places. Another learned potential climbed from 32 copies of the lowest tops. DFT tried 4 of the lowest paths, and a lower one may exist. Moves between sites and conformers are taken to be faster than the step. One calculator jumped between all these structures, which is the likely cause of any warning on its trajectory's energy.", "known_errors": ["Against 15 barriers of small molecules on Ru, Rh, Ir and NiAl, derived from measurements (three are those of functionals that match molecular beams, one of them RPBE), the mean absolute error was 0.41 eV (46% of the mean size) in rev-vdW-DF2, 0.50 (55%) in r²SCAN+rVV10, 0.35 (39%) in optB88-vdW and 0.16 (18%) in RPBE. On average rev-vdW-DF2 put the 7 from the gas 0.56 eV (77%) too low, the 5 splittings on the surface 0.29 eV (31%) too low and the 3 recombinations 0.28 eV (22%) too high. In rev-vdW-DF2, 29 differences between them of over 0.2 eV (0.87 on average) were 58% off, and 86% had the right sign. So rev-vdW-DF2 missed our pass mark (0.2 eV and 25%, with differences under 50% off and 85% right in sign). RPBE met it. Trends between faces are barely tested. No measured case had a halogen, a precursor or a large ligand, or was on Mo or a silicide.", "A random 162 steps were searched again on PET-MAD alone, about three times as hard and from another seed. In rev-vdW-DF2 its top was over 0.1 eV lower (about 14% of a typical barrier) in 24, and that much higher in 11. Only 10 of the lower ones were converged saddles that lead to the products, and those were at most 0.5 eV lower.", "As a test of the program alone, VASP made r²SCAN+rVV10 single points on the same structures for 1099 steps of smaller fragments without spin. Its barriers differed from our DFT code's by a mean 0.004 eV (0.6% of their mean size), and by at most 0.03."], "outcome": "The top is a saddle that was converged on DFT's forces, with a negative curvature along its mode. DFT relaxations from its two sides gave the structures before and after it. Those could stop at 0.05 eV/Å, so either may be a shelf and no true minimum.", "top_above_the_reactants_eV": {"rev-vdW-DF2": 0.92, "r²SCAN+rVV10": 0.97, "optB88-vdW": 1.01, "RPBE": 1.31, "range": "0.39 eV, 37% of their mean size (0.09 eV without RPBE)"}, "reaction_energy_eV": {"rev-vdW-DF2": 0.76, "r²SCAN+rVV10": 0.8, "optB88-vdW": 0.84, "RPBE": 1.07, "range": "0.31 eV, 36% of their mean size (0.08 eV without RPBE)", "signs": "agree"}, "rates": {"about": "By transition-state theory, at kT/h over the highest in free energy of the top and the two sides, with no tunnelling, diffusion or count of equivalent paths. Where two fragments meet, a constant is per site, and is to be multiplied by both coverages. The adsorbate's atoms vibrate harmonically on a rigid slab, with imaginary modes and those under 50 cm⁻¹ raised to that, which understates the entropy of what is loosely bound.", "°C": [200, 300, 400], "forward": {"rev-vdW-DF2_zero_point_change_to_the_top_eV": -0.1, "rev-vdW-DF2_prefactor_over_the_top_at_300_°C_per_s": "8.3e+11", "log10_rate_constant_per_s": {"rev-vdW-DF2": [3.2, 4.7, 5.7], "r²SCAN+rVV10": [2.6, 4.2, 5.3], "optB88-vdW": [2.2, 3.9, 5.1], "RPBE": [-1.0, 1.3, 2.8], "range": [4.2, 3.4, 2.9], "range_without_RPBE": [1.0, 0.8, 0.6]}}, "backward": {"rev-vdW-DF2_zero_point_change_to_the_top_eV": -0.08, "rev-vdW-DF2_prefactor_over_the_top_at_300_°C_per_s": "6.2e+11", "log10_rate_constant_per_s": {"rev-vdW-DF2": [11.0, 11.1, 11.2], "r²SCAN+rVV10": [10.9, 11.0, 11.1], "optB88-vdW": [10.9, 11.0, 11.1], "RPBE": [10.2, 10.4, 10.6], "range": [0.8, 0.7, 0.6], "range_without_RPBE": [0.1, 0.1, 0.1]}}}, "in_rev-vdW-DF2": {"apart": {"NH*": "N to 1 Hf", "O*": "O to 1 Hf", "N*": "N to 2 Hf", "OH*": "O to 1 Hf"}, "along_the_path": {"before": {"eV_against_the_top_on_the_structures_mesh": -0.82, "parting_N1–H2_Å": 1.04, "forming_H2–O3_Å": 2.72, "bonded": "N to 2 Hf; O to 1 Hf"}, "top": {"eV_against_the_top_on_the_structures_mesh": 0.0, "parting_N1–H2_Å": 1.41, "forming_H2–O3_Å": 1.21, "bonded": "N to 2 Hf; O to 1 Hf"}, "after": {"eV_against_the_top_on_the_structures_mesh": -0.27, "parting_N1–H2_Å": 2.61, "forming_H2–O3_Å": 0.98, "bonded": "N to 2 Hf; O to 1 Hf"}}, "at_the_top": {"bonds_to_the_slab_Å": {"N1–Hf(s)": [2.03, 2.06], "O3–Hf(s)": [1.91]}, "own_bonds_Å": {"H2–O3": 1.21}, "bader_charge_e": -2.08, "bader_charges_e": {"N1": -1.42, "H2": 0.52, "O3": -1.18}, "work_function_eV": {"clean": 2.87, "with_it": 3.88}, "d_band_centre_of_the_bonded_atoms_when_clean_eV": 1.44, "largest_move_of_a_slab_atom_Å": 0.44, "wavenumbers_cm-1": "1279i 157 263 393 531 634 673 1155 1322", "structure_Å": "N1 0.00 0.00 1.65; H2 -0.13 -1.36 2.01; O3 -0.40 -2.53 1.98; Hf(s) 1.36 0.58 0.25; Hf(s) -1.43 -0.31 0.20; Hf(s) -0.48 -3.33 0.25"}}, "run_times": ["a search for a fragment's poses with the learned potential PET-MAD (82 atoms): 88 s on 16 vCPUs (AMD EPYC).", "a search for a step's saddles with the learned potential PET-MAD (83 atoms): 463 s on 16 vCPUs (Intel Xeon).", "rev-vdW-DF2 search for a saddle and its ends in our DFT code, with the learned potential PET-MAD choosing the steps, 2 runs (83 atoms): 579 to 773 s each on 16 vCPUs (AMD EPYC).", "rev-vdW-DF2 relaxation of a slab in our DFT code (80 atoms): 41 s on 16 vCPUs (AMD EPYC).", "rev-vdW-DF2 single point on a slab in our DFT code, with a search for lower electronic states, 3 runs (80 to 83 atoms): 29 to 634 s each on 16 vCPUs (AMD EPYC, Intel Xeon).", "r²SCAN+rVV10 single point on a slab in our DFT code, with a search for lower electronic states, 2 runs (80 to 83 atoms): 203 to 399 s each on 16 vCPUs (AMD EPYC, Intel Xeon).", "optB88-vdW single point on a slab in our DFT code, with a search for lower electronic states, 2 runs (80 to 83 atoms): 57 to 164 s each on 16 vCPUs (AMD EPYC, Intel Xeon).", "RPBE single point on a slab in our DFT code, with a search for lower electronic states, 2 runs (80 to 83 atoms): 51 to 55 s each on 16 vCPUs (AMD EPYC).", "searches for saddles and their ends with a learned potential, and not DFT (83 atoms): 21 s on one shared H100.", "rev-vdW-DF2 force constants of an adsorbate by finite differences in our DFT code (83 atoms): 364 s on 16 vCPUs (AMD EPYC)."]}